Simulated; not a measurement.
{"step": "CH3N(C)CHCN(CH2)CH3* + O* → CH3N(C)CHCN(CH)CH3* + OH*", "face": "Co(0001)", "about": "Part of a network of reactions for the thermal atomic layer deposition of Co on itself. The slab was cut from the crystal at rev-vdW-DF2's lattice (a = 2.478, c = 4.003 Å), and is 6.0 Å thick, with its lowest 50% of atoms held. It's a magnet in rev-vdW-DF2, with up to 1.7 μB on an atom, and the learned potentials that proposed its structures take no spin. In rev-vdW-DF2's tests of this slab with Cl, CO and an adatom, a finer k-mesh than the energies' moved an energy of adsorption by up to 0.02 eV (1.2%), a wider cell (where the site was the same) by 0.01 eV (0.7%), and more held layers by 0.02 eV (0.9%), where the percentages are of those energies' mean size. r²SCAN+rVV10 makes the clean slab a stronger magnet than rev-vdW-DF2 does (1.80 μB an atom against 1.67), and can stand apart on it: counted from CH₄ and H₂, it puts a C atom 0.67 eV higher, against at most 0.13 on the pure metals without spin.", "method": "Plane-wave PAW DFT in our DFT code. rev-vdW-DF2 made the structures and vibrations, from starts that learned potentials proposed, and r²SCAN+rVV10, optB88-vdW and RPBE are single points on those structures. optB88-vdW is close kin to rev-vdW-DF2, so their agreement shows little, and RPBE has no dispersion, so it binds large fragments too weakly. A star marks what is adsorbed. Each fragment is alone in its cell on a clean face, where a film that grows is crowded and rough. Energies are electronic, with no zero-point energy unless they say so. The slab is Co64, with its lowest 32 atoms held, in a cell of 0.85 nm² by 22.5 Å, with a dipole correction. Its k-mesh is 2×2 shifted for structures and 3×3 shifted for energies, which are extrapolated from a Gaussian smearing of 0.2 eV. Each energy had a search for lower electronic states. rev-vdW-DF2's also tested for a magnet, and the other methods have spin only where it found one. Wavenumbers are with the slab held still, so by the reduced mass the stretch of a bond to one of its atoms is too low, by up to about half where that atom is much the lighter. Reactants and products are each at their lowest found, and apart, from runs that aren't among those timed here. Atoms count as bonded within 1.22 times the sum of their covalent radii plus 0.1 Å, and hollows of different stacking aren't told apart.", "search": "The learned potential PET-MAD began 18 scans and 40 guesses with the bonds half made, and refined the lowest, which it also tried at 24 other places. Another learned potential climbed from 32 copies of the lowest tops. DFT tried 3 of the lowest paths, and a lower one may exist. Moves between sites and conformers are taken to be faster than the step. One calculator jumped between all these structures, which is the likely cause of any warning on its trajectory's energy.", "known_errors": ["Against 15 barriers of small molecules on Ru, Rh, Ir and NiAl, derived from measurements (three are those of functionals that match molecular beams, one of them RPBE), the mean absolute error was 0.41 eV (46% of the mean size) in rev-vdW-DF2, 0.50 (55%) in r²SCAN+rVV10, 0.35 (39%) in optB88-vdW and 0.16 (18%) in RPBE. On average rev-vdW-DF2 put the 7 from the gas 0.56 eV (77%) too low, the 5 splittings on the surface 0.29 eV (31%) too low and the 3 recombinations 0.28 eV (22%) too high. In rev-vdW-DF2, 29 differences between them of over 0.2 eV (0.87 on average) were 58% off, and 86% had the right sign. So rev-vdW-DF2 missed our pass mark (0.2 eV and 25%, with differences under 50% off and 85% right in sign). RPBE met it. Trends between faces are barely tested. No measured case had a halogen, a precursor or a large ligand, or was on Mo or a silicide.", "A random 162 steps were searched again on PET-MAD alone, about three times as hard and from another seed. In rev-vdW-DF2 its top was over 0.1 eV lower (about 14% of a typical barrier) in 24, and that much higher in 11. Only 10 of the lower ones were converged saddles that lead to the products, and those were at most 0.5 eV lower.", "As a test of the program alone, VASP made r²SCAN+rVV10 single points on the same structures for 1099 steps of smaller fragments without spin. Its barriers differed from our DFT code's by a mean 0.004 eV (0.6% of their mean size), and by at most 0.03."], "outcome": "The top is a saddle that was converged on DFT's forces, with a negative curvature along its mode. DFT relaxations from its two sides gave the structures before and after it. Those could stop at 0.05 eV/Å, so either may be a shelf and no true minimum.", "top_above_the_reactants_eV": {"rev-vdW-DF2": 1.04, "r²SCAN+rVV10": 0.99, "optB88-vdW": 1.12, "RPBE": 1.09, "range": "0.13 eV, 12% of their mean size (0.13 eV without RPBE)"}, "reaction_energy_eV": {"rev-vdW-DF2": 0.13, "r²SCAN+rVV10": 0.06, "optB88-vdW": 0.15, "RPBE": -0.02, "range": "0.17 eV, of values near zero (0.09 eV without RPBE)", "signs": "too near zero to tell"}, "rates": {"about": "By transition-state theory, at kT/h over the highest in free energy of the top and the two sides, with no tunnelling, diffusion or count of equivalent paths. Where two fragments meet, a constant is per site, and is to be multiplied by both coverages. The adsorbate's atoms vibrate harmonically on a rigid slab, with imaginary modes and those under 50 cm⁻¹ raised to that, which understates the entropy of what is loosely bound.", "°C": [200, 300, 400], "forward": {"rev-vdW-DF2_zero_point_change_to_the_top_eV": -0.14, "rev-vdW-DF2_prefactor_over_the_top_at_300_°C_per_s": "7.2e+12", "log10_rate_constant_per_s": {"rev-vdW-DF2": [3.2, 4.9, 6.2], "r²SCAN+rVV10": [3.8, 5.4, 6.6], "optB88-vdW": [2.4, 4.3, 5.6], "RPBE": [2.7, 4.5, 5.8], "range": [1.4, 1.1, 1.0], "range_without_RPBE": [1.4, 1.1, 1.0]}}, "backward": {"rev-vdW-DF2_zero_point_change_to_the_top_eV": -0.12, "rev-vdW-DF2_prefactor_over_the_top_at_300_°C_per_s": "1.5e+12", "log10_rate_constant_per_s": {"rev-vdW-DF2": [3.7, 5.2, 6.2], "r²SCAN+rVV10": [3.5, 5.0, 6.1], "optB88-vdW": [3.1, 4.7, 5.8], "RPBE": [1.6, 3.5, 4.8], "range": [2.1, 1.7, 1.4], "range_without_RPBE": [0.6, 0.5, 0.4]}}}, "in_rev-vdW-DF2": {"apart": {"CH3N(C)CHCN(CH2)CH3*": "C to 3 Co; C to 1 Co; N to 1 Co; C to 2 Co", "O*": "O to 3 Co", "CH3N(C)CHCN(CH)CH3*": "C to 3 Co (×2); C to 1 Co", "OH*": "O to 3 Co"}, "along_the_path": {"before": {"eV_against_the_top_on_the_structures_mesh": -0.79, "parting_C11–H13_Å": 1.1, "forming_H13–O18_Å": 2.15, "bonded": "C to 3 Co (×2); C to 1 Co; N to 1 Co; O to 3 Co"}, "top": {"eV_against_the_top_on_the_structures_mesh": 0.0, "parting_C11–H13_Å": 1.44, "forming_H13–O18_Å": 1.26, "bonded": "C to 3 Co (×2); C to 1 Co; N to 1 Co; H to 1 Co; O to 3 Co"}, "after": {"eV_against_the_top_on_the_structures_mesh": -0.53, "parting_C11–H13_Å": 2.51, "forming_H13–O18_Å": 0.98, "bonded": "C to 3 Co (×2); C to 1 Co; N to 1 Co; O to 2 Co"}}, "at_the_top": {"bonds_to_the_slab_Å": {"C1–Co(s)": [1.84, 1.89, 1.89], "C9–Co(s)": [1.9], "N10–Co(s)": [2.06], "C11–Co(s)": [2.05, 2.1, 2.14], "H13–Co(s)": [1.84], "O18–Co(s)": [1.9, 1.91, 2.21]}, "own_bonds_Å": {"C1–N2": 1.37, "N2–C3": 1.46, "N2–C7": 1.38, "C7–C9": 1.38, "C9–N10": 1.41, "N10–C11": 1.42, "N10–C14": 1.47}, "bader_charge_e": -1.63, "bader_charges_e": {"C1": -0.05, "N2": -1.15, "C3": 0.34, "C7": 0.36, "C9": 0.15, "N10": -1.09, "C11": -0.14, "C14": 0.31, "O18": -1.01}, "work_function_eV": {"clean": 5.21, "with_it": 3.54}, "d_band_centre_of_the_bonded_atoms_when_clean_eV": -1.39, "moment_of_the_cell_μB": {"clean": 106.89, "with_it": 104.02}, "largest_move_of_a_slab_atom_Å": 0.21, "wavenumbers_cm-1": "1512i 70 105 121 129 143 196 213 230 254 277 300 320 373 390 415 423 465 476 491 564 599 656 658 712 862 987 1015 1051 1078 1090 1093 1156 1178 1218 1250 1298 1323 1369 1388 1400 1424 1425 1437 1439 1483 2731 2920 2929 2995 3001 3030 3034 3084", "structure_Å": "C1 0.00 0.00 1.20; N2 -0.22 0.26 2.53; C3 0.70 1.02 3.36; H4 0.46 2.09 3.34; H5 1.72 0.88 2.97; H6 0.65 0.65 4.40; C7 -1.50 -0.07 2.92; H8 -1.80 0.10 3.96; C9 -2.24 -0.63 1.90; N10 -3.57 -1.08 2.10; C11 -3.87 -2.35 1.54; H12 -4.79 -2.77 2.01; H13 -3.03 -3.50 1.72; C14 -4.40 -0.52 3.17; H15 -4.29 0.57 3.17; H16 -5.45 -0.78 2.97; H17 -4.10 -0.94 4.14; O18 -2.67 -4.67 1.39; Co(s) -1.39 -0.80 0.21; Co(s) 1.15 -0.82 0.03; Co(s) -0.14 1.40 -0.05; Co(s) -3.91 -0.78 0.09; Co(s) -2.61 -2.93 0.03; Co(s) -5.17 -2.93 0.01; Co(s) -1.35 -5.11 0.10; Co(s) -3.91 -5.16 0.03"}}, "doubts": ["Some of these results are doubtful; see the notes after them."], "notes_on_the_results": {"doubts": ["CH3N(C)CHCN(CH2)CH3* changes the cell's moment by -3.2 μB in rev-vdW-DF2, but by -1.2 in r²SCAN+rVV10, so their magnetic states may differ."]}, "run_times": ["a search for a fragment's poses with the learned potential PET-MAD (81 atoms): 744 s on 16 vCPUs (Intel Xeon).", "a search for a step's saddles with the learned potential PET-MAD (82 atoms): 1,252 s on 16 vCPUs (Intel Xeon).", "rev-vdW-DF2 search for a saddle and its ends in our DFT code, with the learned potential PET-MAD choosing the steps, 2 runs (82 atoms): 763 to 1,518 s each on 16 vCPUs (AMD EPYC).", "rev-vdW-DF2 relaxation of a slab in our DFT code (64 atoms): 82 s on 16 vCPUs (Intel Xeon).", "rev-vdW-DF2 single point on a slab in our DFT code, with a search for lower electronic states, 3 runs (64 to 82 atoms): 138 to 372 s each on 16 vCPUs (AMD EPYC, Intel Xeon).", "r²SCAN+rVV10 single point on a slab in our DFT code, with a search for lower electronic states, 2 runs (64 to 82 atoms): 241 to 522 s each on 16 vCPUs (AMD EPYC, Intel Xeon).", "optB88-vdW single point on a slab in our DFT code, with a search for lower electronic states, 2 runs (64 to 82 atoms): 200 to 277 s each on 16 vCPUs (AMD EPYC, Intel Xeon).", "RPBE single point on a slab in our DFT code, with a search for lower electronic states, 2 runs (64 to 82 atoms): 124 to 280 s each on 16 vCPUs (AMD EPYC, Intel Xeon).", "searches for saddles and their ends with a learned potential, and not DFT (82 atoms): 22 s on one shared H100.", "rev-vdW-DF2 force constants of an adsorbate by finite differences in our DFT code, 3 runs (82 atoms): 853 to 2,303 s each on 16 vCPUs (AMD EPYC, Intel Xeon)."]}